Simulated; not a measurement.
{"formula": "Sr2RhSi3", "space_group": "Fmmm", "property": "orbital make-up of the electronic states", "method": {"name": "r²SCAN, with Löwdin's projections of the states", "program": "our DFT code", "known_error": "In our tests on 61 crystals, our DFT code and VASP agreed within 0.05 eV on a centre and 1 point on a share nine times in ten, but another choice of orbitals often changes a share by 10 to 60% of itself, and typically moves a centre by 0.1 eV, or by 0.3 for an early metal's d and 0.7 for a metal's p."}, "notes": ["Our DFT code projects the states on free atoms' orbitals, made orthogonal by Löwdin's method, and our own script averages over energy, so counts and shares are approximate.", "A shell's centre is the mean energy of the middle 80% of its filled states, over all its element's atoms, and its marks are the means around their 10% and 90% points. Its count includes its share of the bonds, so a formally empty shell has one too.", "Energies are from the Fermi level, and states are counted down to −12 eV, or −17 for Si 3p. A shell may have gaps between its marks, so its centre is a mean and needn't be a level. Weight in a distant band can pull a mark far out, and the centre too.", "Densities of states are of both spins, and are converged to about 5%, except beside narrow peaks and in dips. Those at the Fermi level are averaged over about 0.1 eV, so beside a steep edge they take in its tail.", "The rest of the states lies in shells that aren't named, such as most elements' outer s, or in no orbital, as between the atoms. Most metals' empty p shells aren't projected on, so their neighbours' counts and shares take in part of that weight.", "The empty d shell of Sr is projected on for the shares, and not for the counts.", "The d shell of Sr is wide enough to take in part of the neighbours' states, so its weight at the Fermi level can be too high."], "structure": {"cell": {"a": 8.242, "b": 9.419, "c": 14.272}, "sites": [["Sr", "8f", 0.25, 0.25, 0.25], ["Sr", "8h", 0, 0.2466, 0], ["Rh", "8i", 0, 0, 0.1665], ["Si", "8i", 0, 0, 0.3299], ["Si", "16n", 0.2454, 0, 0.0851]], "relaxed_in": "r²SCAN", "starting_structure": "a calculated one from the Alexandria database"}, "values": {"filled_shells": {"Rh 4d": {"electrons_per_atom": 8.6, "centre_eV": -2.23, "lower_mark_eV": -3.9, "upper_mark_eV": -0.8}, "Si 3p": {"electrons_per_atom": 3.2, "centre_eV": -2.68, "lower_mark_eV": -6.2, "upper_mark_eV": -0.5}}, "states_at_the_fermi_level_per_eV_per_atom": 0.5, "mean_states_per_eV_per_atom_in_ranges_from_the_fermi_level": {"−1.5 to 0 eV": 0.66, "−0.3 to 0 eV": 0.59, "0 to 0.3 eV": 0.47, "0 to 1.5 eV": 0.35}, "shares_at_the_fermi_level_percent": {"Si 3p": 45, "Rh 4d": 23, "Sr 4d": 22, "the rest": 10}, "states_at_the_fermi_level_per_eV_per_atom_of_its_element": {"Sr 4d": 0.33, "Rh 4d": 0.71, "Si 3p": 0.45}}, "ground_state": {"method": "r²SCAN", "program": "our DFT code", "energy_above_hull_meV_per_atom": 55, "magnetic_order": "none"}, "notes_on_the_results": {"notes": ["Within 1.5 eV of the Fermi level the density of states, per eV and atom and averaged over about 0.1 eV, is highest (0.90) at −0.80 eV. It stays above half of that from −1.88 to +0.18 eV, which reaches beyond those 1.5 eV. Within 1.5 eV of the Fermi level it is lowest (0.18) at +0.95 eV."]}, "run_times": {"this_property": ["Our DFT code, r²SCAN single point with density of states, 2 runs (12 atoms, 6×6×6 k-mesh, 12×12×12 k-mesh for the density of states): 38 s each on 16 vCPUs (AMD EPYC).", "Of these, the runs added for the analysis of the shells (methods run: r²SCAN) used 10 vCPU-minutes.", "Of these, the runs added for the analysis of the Fermi level (methods run: r²SCAN) used 10 vCPU-minutes.", "A calculation may also rest on runs that weren't added for it."]}}